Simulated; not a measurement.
{"material": "amorphous SiO₂/largely crystalline HfO₂ with an oxide layer of 50% B and 50% Pa, at 3.6×10¹⁴ cations/cm²", "family": "thinner and thicker dipole layers between amorphous silica and largely crystalline hafnia", "design": {"dopant": "Pa", "codopant": "B", "share": 50, "cations": 4}, "added_cations_1e14_per_cm2": {"B": 1.81, "Pa": 1.81}, "method": "Learned potentials made this structure. NEP89 quenched the two films, and PET-MAD relaxed them, and then, with every mass set to 25 u, melted the middle of the stack at 5000 K, held it at 3200 K for 4.5 ps, cooled it to 1400 K in 9 ps and then to 100 K, and relaxed it. r²SCAN at 500 eV (PAW, Γ point, dipole correction) then relaxed it for up to 12 steps, towards 0.12 eV/Å. Atoms tagged 0 stayed where the potentials put them, and those tagged 2 moved as one body. The undoped stacks' and crystalline oxides' values were calculated beforehand in the DFT code, with the same PAW files. A threshold shift is the vacuum step of a blank, which is the same stack with a layer of HfO₂, less this stack's. The blank's layer has as many cations as this one. What HSE06 adds to the blank is taken from a blank with eight. No cell was tested for whether bonds still join the silica to the hafnia.", "check_against_measurements": "At this dose the method failed its check. With La, Al and Y, mean shifts from the blank were 0.165 V off, where predicting no shift gives 0.166, though the three came out in the measured order. From the stack with no layer, which wasn't the check's zero, they were 0.05 V off. The measured values were interpolated or scaled from other doses, and the other elements and quantities are unchecked at this one. No measured shift was compared for B. No measured shift was compared for Pa.", "limits": "There is no silicon channel, gate metal or fixed charge, and the layer was put at the interface by hand. The potentials have no explicit long-range electrostatics. PET-MAD's energies favour large dipoles more than r²SCAN's do, so it probably exaggerates differences between layers. The slab's free faces can set its gap. The melt's height is fixed by an assumed volume for each oxide, which the added thickness mostly repeats.", "note": "This is one small glass. Its step scatters from glass to glass by 0.6 to 1.2 V, depending on the layer, so only the mean of many is a prediction. A state's shares are as the DFT code divides it among the atoms, and another division would give other shares.", "zero_of_the_shifts": "The blank only adds HfO₂ to HfO₂, which should shift nothing, yet its vacuum step lies 0.21 ± 0.05 V from that of the stack with no layer, for an unknown cause. So the zero of these shifts is unsure by about that much, and those from the blank were mostly more negative than the measured ones.", "threshold_shift_of_all_cells_V": {"mean": -0.231, "standard_error": 0.065, "cells": 126, "mean_from_the_stack_with_no_layer": -0.014}, "r2SCAN": {"vacuum_step_hafnia_less_silica_eV": -1.576, "slab_gap_eV": 2.498, "highest_filled_state_shares": {"O": 0.94, "Si": 0.0, "Hf": 0.03, "B": 0.02, "Pa": 0.0}, "lowest_empty_state_shares": {"O": 0.11, "Si": 0.0, "Hf": 0.02, "B": 0.0, "Pa": 0.87}, "threshold_shift_V": -0.126, "largest_force_left_eV_per_angstrom": 0.108, "dopants": {"B": {"effective_coordination_number": 2.96, "oxygen_bond_angstrom": 1.379, "share_of_its_oxygens_on_Si": 0.5, "share_of_its_oxygens_on_Hf": 0.5}, "Pa": {"effective_coordination_number": 4.05, "oxygen_bond_angstrom": 2.097, "share_of_its_oxygens_on_Si": 0.11, "share_of_its_oxygens_on_Hf": 0.89}}, "Si_O_Si_bridges": 42, "oxygens_on_one_Si": 12, "O_O_bonds": 0}, "structure_from_the_learned_potentials": {"cell_angstrom": [10.5, 10.5, 28.0], "elements": "O Si Si O O Si Si O O Si O O Si O O O O O Si O O O O O O O O O Si O O Si O O O Si Si O O O Si O O O Si O O Si O O Si Si Si O Si O O O O Si O O Si Si Si O Si Si O O O O O O Hf O Hf Hf O O O O Hf Hf O Hf O O O O O O Hf Hf O O Hf Hf O O Hf O O Hf Hf O O O O Hf Hf O O Hf O O Hf O O O O O Hf O O Hf O Hf O Hf O O O O Hf O O O Hf O O O O Hf O B O O O Pa B O O O Pa O", "tags": "011101000001011010001111010101010000000011110111101000111001010111011001112211222121221112221211221122122221111211211122121212111222221211221121111111111111", "positions_angstrom": [[0.079, 10.281, 7.691], [9.201, 4.077, 11.396], [6.653, 5.161, 12.917], [1.055, 3.375, 9.793], [1.404, 2.57, 7.488], [7.093, 3.535, 9.122], [5.028, 10.358, 7.056], [2.867, 2.865, 5.378], [10.083, 4.404, 7.711], [9.795, 4.608, 6.1], [2.537, 8.238, 8.46], [8.493, 3.581, 9.986], [1.362, 2.436, 5.866], [8.496, 9.314, 9.261], [5.908, 10.135, 10.936], [9.0, 10.304, 5.532], [5.949, 3.856, 13.61], [5.268, 10.115, 8.635], [1.043, 3.939, 8.287], [8.203, 4.44, 5.749], [8.314, 7.122, 10.681], [3.255, 6.309, 12.154], [2.945, 1.454, 13.701], [0.134, 8.511, 10.261], [4.459, 1.349, 6.752], [9.015, 8.681, 14.353], [0.972, 0.906, 5.476], [4.033, 8.313, 10.542], [0.024, 10.211, 6.054], [0.26, 4.94, 16.868], [4.045, 9.175, 6.523], [6.01, 1.261, 11.127], [6.815, 3.069, 7.532], [0.403, 8.743, 5.533], [2.076, 5.134, 7.893], [9.358, 0.05, 8.744], [3.682, 5.298, 8.115], [0.218, 3.483, 5.339], [10.279, 6.094, 5.65], [7.656, 1.917, 5.413], [3.441, 6.805, 10.659], [6.994, 7.336, 18.562], [8.136, 4.521, 12.547], [4.556, 1.681, 11.709], [0.621, 7.326, 6.273], [4.022, 5.614, 9.672], [10.128, 2.767, 11.807], [5.337, 9.064, 9.886], [6.195, 7.74, 9.502], [2.228, 7.192, 6.062], [9.015, 8.593, 10.623], [4.264, 2.882, 6.224], [7.805, 0.562, 6.278], [8.265, 0.832, 7.823], [0.53, 2.045, 10.657], [6.242, 2.376, 9.932], [6.816, 5.18, 9.109], [6.435, 10.212, 6.273], [4.238, 3.925, 7.481], [8.257, 8.101, 15.607], [4.31, 6.599, 7.361], [6.69, 8.571, 15.768], [3.308, 7.849, 7.071], [3.036, 1.994, 12.182], [1.107, 7.753, 9.18], [10.063, 1.007, 9.858], [7.058, 3.302, 5.961], [6.889, 6.433, 10.178], [1.812, 6.689, 10.224], [5.545, 3.432, 5.344], [0.199, 7.421, 7.857], [10.271, 5.262, 11.247], [5.376, 5.84, 16.591], [3.672, 0.904, 15.89], [4.202, 3.735, 21.135], [0.321, 3.738, 22.609], [5.539, 10.478, 16.594], [8.103, 9.056, 18.571], [5.618, 5.49, 20.652], [3.088, 5.485, 20.847], [2.762, 0.234, 22.658], [4.589, 1.011, 18.334], [6.866, 1.984, 22.235], [5.199, 7.213, 15.282], [8.34, 5.485, 20.847], [6.867, 8.983, 22.236], [4.449, 3.632, 18.901], [9.686, 1.372, 16.552], [6.422, 6.4, 13.933], [8.012, 7.233, 22.659], [5.571, 3.738, 22.607], [5.615, 1.988, 20.65], [1.576, 5.172, 12.118], [1.617, 8.982, 22.237], [8.173, 3.696, 15.941], [1.022, 5.353, 13.941], [1.617, 5.484, 22.238], [4.204, 7.235, 21.136], [6.608, 0.754, 15.087], [6.158, 5.798, 11.483], [1.617, 1.984, 22.235], [0.321, 0.238, 22.609], [8.971, 9.084, 16.78], [9.454, 3.735, 21.135], [9.453, 7.236, 21.136], [0.32, 7.239, 22.611], [0.366, 1.989, 20.652], [3.677, 9.711, 14.297], [2.986, 4.061, 16.144], [9.754, 10.436, 15.149], [5.56, 5.945, 18.523], [3.089, 8.984, 20.847], [3.178, 7.066, 15.058], [1.821, 5.532, 15.682], [8.012, 0.234, 22.658], [4.447, 8.783, 16.692], [2.565, 8.882, 15.912], [7.339, 1.263, 12.09], [2.762, 7.232, 22.66], [3.088, 1.986, 20.846], [6.931, 4.29, 18.48], [8.339, 8.985, 20.847], [6.77, 2.716, 15.018], [2.763, 3.734, 22.661], [9.762, 7.479, 18.983], [9.453, 0.236, 21.134], [1.99, 9.457, 17.971], [6.146, 2.343, 18.639], [9.144, 0.781, 13.47], [4.202, 0.236, 21.134], [5.57, 0.239, 22.608], [0.368, 5.489, 20.653], [8.339, 1.986, 20.845], [5.57, 7.238, 22.611], [3.437, 2.532, 17.296], [0.367, 8.988, 20.651], [8.661, 9.668, 11.78], [9.504, 0.079, 19.093], [6.868, 5.484, 22.237], [5.618, 8.988, 20.652], [3.857, 7.039, 19.041], [9.476, 3.474, 18.918], [8.013, 3.734, 22.66], [10.366, 1.767, 18.315], [1.109, 9.983, 15.194], [3.431, 0.512, 14.541], [1.471, 7.269, 16.848], [5.65, 2.587, 16.668], [8.446, 6.565, 16.022], [1.502, 7.816, 18.86], [8.382, 0.379, 12.435], [1.862, 1.31, 11.23], [6.952, 0.208, 18.11], [1.742, 2.051, 18.039], [8.812, 5.025, 17.438], [2.65, 3.546, 12.178]]}, "structure_after_r2SCAN": {"cell_angstrom": [10.5, 10.5, 28.0], "elements": "O Si Si O O Si Si O O Si O O Si O O O O O Si O O O O O O O O O Si O O Si O O O Si Si O O O Si O O O Si O O Si O O Si Si Si O Si O O O O Si O O Si Si Si O Si Si O O O O O O Hf O Hf Hf O O O O Hf Hf O Hf O O O O O O Hf Hf O O Hf Hf O O Hf O O Hf Hf O O O O Hf Hf O O Hf O O Hf O O O O O Hf O O Hf O Hf O Hf O O O O Hf O O O Hf O O O O Hf O B O O O Pa B O O O Pa O", "tags": "011101000001011010001111010101010000000011110111101000111001010111011001112211222121221112221211221122122221111211211122121212111222221211221121111111111111", "positions_angstrom": [[0.079, 10.281, 7.691], [9.28, 3.987, 11.349], [6.738, 4.891, 12.906], [1.112, 3.352, 9.792], [1.404, 2.57, 7.488], [7.15, 3.494, 9.117], [5.028, 10.358, 7.056], [2.867, 2.865, 5.378], [10.083, 4.404, 7.711], [9.795, 4.608, 6.1], [2.537, 8.238, 8.46], [8.569, 3.478, 9.95], [1.362, 2.436, 5.866], [8.496, 9.332, 9.308], [6.045, 10.056, 10.893], [9.0, 10.304, 5.532], [6.117, 3.52, 13.563], [5.268, 10.115, 8.635], [1.043, 3.939, 8.287], [8.203, 4.44, 5.749], [8.308, 7.144, 10.757], [3.243, 6.223, 12.127], [2.957, 1.205, 13.6], [0.142, 8.509, 10.263], [4.459, 1.349, 6.752], [8.896, 8.334, 14.242], [0.972, 0.906, 5.476], [4.06, 8.287, 10.542], [0.024, 10.211, 6.054], [0.4, 4.438, 16.763], [4.045, 9.175, 6.523], [6.048, 1.185, 11.089], [6.815, 3.069, 7.532], [0.403, 8.743, 5.533], [2.076, 5.134, 7.893], [9.358, 0.05, 8.744], [3.682, 5.298, 8.115], [0.218, 3.483, 5.339], [10.279, 6.094, 5.65], [7.656, 1.917, 5.413], [3.43, 6.788, 10.654], [7.182, 6.703, 18.472], [8.238, 4.354, 12.523], [4.573, 1.524, 11.621], [0.621, 7.326, 6.273], [4.028, 5.6, 9.671], [10.226, 2.697, 11.797], [5.374, 9.015, 9.865], [6.206, 7.66, 9.524], [2.228, 7.192, 6.062], [9.032, 8.601, 10.66], [4.264, 2.882, 6.224], [7.805, 0.562, 6.278], [8.265, 0.832, 7.823], [0.593, 1.985, 10.615], [6.315, 2.322, 9.934], [6.907, 5.14, 9.129], [6.435, 10.212, 6.273], [4.238, 3.925, 7.481], [8.318, 7.612, 15.529], [4.31, 6.599, 7.361], [6.78, 8.055, 15.92], [3.308, 7.849, 7.071], [3.068, 1.831, 12.122], [1.11, 7.754, 9.176], [10.074, 0.996, 9.844], [7.058, 3.302, 5.961], [6.927, 6.372, 10.228], [1.811, 6.68, 10.202], [5.545, 3.432, 5.344], [0.199, 7.421, 7.857], [10.304, 5.203, 11.18], [5.413, 5.352, 16.5], [3.762, 0.502, 15.71], [4.348, 3.155, 21.002], [0.466, 3.158, 22.476], [5.648, 10.058, 16.45], [8.17, 8.515, 18.443], [5.763, 4.91, 20.519], [3.234, 4.905, 20.714], [2.908, -0.346, 22.524], [4.695, 0.551, 18.16], [7.011, 1.404, 22.102], [5.238, 6.787, 15.282], [8.485, 4.905, 20.714], [7.012, 8.404, 22.102], [4.626, 3.137, 18.737], [9.655, 0.885, 16.563], [6.521, 6.11, 13.935], [8.157, 6.653, 22.526], [5.717, 3.158, 22.474], [5.76, 1.408, 20.516], [1.632, 5.001, 12.012], [1.763, 8.402, 22.103], [8.312, 3.222, 15.772], [1.064, 5.023, 13.836], [1.762, 4.904, 22.104], [4.349, 6.655, 21.003], [6.697, 0.169, 14.898], [6.237, 5.619, 11.499], [1.762, 1.404, 22.102], [0.466, -0.342, 22.475], [9.111, 8.564, 16.686], [9.599, 3.155, 21.002], [9.598, 6.656, 21.002], [0.466, 6.659, 22.478], [0.511, 1.409, 20.518], [3.479, 9.374, 14.063], [3.118, 3.625, 15.989], [9.686, 10.027, 15.123], [5.688, 5.345, 18.418], [3.235, 8.404, 20.714], [3.239, 6.629, 14.941], [1.92, 5.076, 15.556], [8.158, -0.346, 22.524], [4.446, 8.425, 16.436], [2.559, 8.476, 15.704], [7.303, 1.223, 12.17], [2.907, 6.652, 22.526], [3.234, 1.407, 20.713], [7.114, 3.732, 18.3], [8.484, 8.406, 20.714], [7.072, 2.149, 14.713], [2.908, 3.154, 22.527], [9.944, 6.867, 18.839], [9.598, -0.344, 21.001], [2.045, 8.973, 17.809], [6.303, 1.806, 18.468], [8.966, 0.77, 13.66], [4.347, -0.344, 21.001], [5.716, -0.341, 22.475], [0.513, 4.909, 20.519], [8.484, 1.406, 20.712], [5.716, 6.658, 22.477], [3.58, 2.082, 17.119], [0.512, 8.408, 20.518], [8.759, 9.704, 11.835], [9.636, -0.506, 18.973], [7.013, 4.904, 22.103], [5.763, 8.408, 20.519], [4.03, 6.478, 18.914], [9.637, 2.938, 18.797], [8.158, 3.154, 22.526], [10.527, 1.227, 18.255], [1.021, 9.56, 15.098], [3.4, 0.177, 14.378], [1.55, 6.806, 16.718], [5.92, 1.963, 16.474], [8.635, 6.087, 15.891], [1.578, 7.318, 18.7], [8.352, 0.341, 12.517], [1.901, 1.191, 11.136], [7.049, -0.335, 18.027], [1.871, 1.602, 17.831], [8.957, 4.514, 17.3], [2.744, 3.395, 12.126]]}, "run_times": ["melt and quench of 2 cells with the learned potential PET-MAD, 64 runs (156 atoms): 2,902 to 4,770 s each on 4 vCPUs (AMD EPYC).", "r²SCAN relaxation, 127 runs (156 atoms): 248 to 3,036 s each on 16 vCPUs (AMD EPYC, Intel Xeon).", "HSE06 single point, 4 runs (156 atoms): 382 to 562 s each on 16 vCPUs (AMD EPYC)."]}